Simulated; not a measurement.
{"formula": "Sr3CaNi", "space_group": "Pm-3m", "property": "optical response and colour of a metal", "method": {"name": "r²SCAN", "program": "dft", "known_error": "In our tests on 21 metals, its reflectance near 633 nm missed the measured one by 4 percentage points in the median, but by 19 to 28 in copper, TiN and AuAl₂, and in an earlier test by 38 in VN."}, "notes": ["The spectrum is that of independent particles, without local fields or spin–orbit coupling. The free electrons' damping isn't calculated, but taken as 0.1 eV. The transitions between bands are smeared by 0.1 eV, and their lifetimes, which would smooth peaks and dips, are left out.", "A reflectance is a flat surface's at normal incidence, and the colour is that of its mirror reflection in daylight. They and ε are means over polarisations. The film is free-standing and has that mean ε, and the sunlight is AM1.5G. The sphere is far smaller than the wavelength, and a value for a range is a mean over photon energy. The dip is the lowest clear local minimum from 390 to 750 nm, and its place is only rough.", "The lowest plasmon is taken as the first energy at which ε₁ rises through zero with an ε₂ under 2, or under 5 if that zero is sharp. The strongest peak of energy loss can lie far higher."], "values": {"unscreened_plasma_energy_of_free_electrons_eV": 3.01, "lowest_plasmon_eV": 5.25, "interband_onset_eV": null, "reflectance_percent": {"450 nm": 48, "550 nm": 61, "633 nm": 65, "650 nm": 67}, "permittivity_at_633_nm": {"ε1": -7.7, "ε2": 7.5}, "dip_in_reflectance": {"wavelength_nm": 460, "reflectance_percent": 45}, "interband_ε2": {"0.5 eV": 37, "0.75 eV": 38, "1 eV": 33, "1.25 eV": 23, "1.5 eV": 17, "2 eV": 7.2, "3 eV": 4.4, "5 eV": 1.4}, "plasmonic_quality_−ε1/ε2_at_633_nm": 1.0, "colour_CIELAB": {"L*": 83, "a*": -4, "b*": 9, "C*": 10}, "sunlight_absorbed_by_an_opaque_piece_percent": 35, "daylight_through_a_10_nm_film_percent": 47, "absorption_of_a_small_sphere_in_water_um2_per_um3": {"400 to 700 nm": 43, "700 to 1350 nm": 6.4}, "mean_interband_ε2_from_800_to_2500_nm": 29}, "structure": {"cell": {"a": 5.933}, "sites": [["Sr", "3c", 0, 0.5, 0.5], ["Ca", "1a", 0, 0, 0], ["Ni", "1b", 0.5, 0.5, 0.5]], "relaxed_in": "r²SCAN", "starting_structure": "a calculated one from the Alexandria database"}, "ground_state": {"method": "r²SCAN", "program": "dft", "energy_above_hull_meV_per_atom": 100, "magnetic_order": "none"}, "notes_on_the_results": {"notes": ["The mean ε₁ first rises through zero at 0.67 eV, but with an ε₂ of 37 that is too damped to count as a plasmon. The lowest zero that is sharp, or has little loss, is the plasmon at 5.25 eV.", "Up to 8 eV, the mean ε₂ of the transitions between bands has local peaks of 6.1 at 2.8 eV and 1.9 at 6.7 eV. It is already over 1 at 0.3 eV, the lowest energy that is looked at, so no onset is given. A clear window, in which it stays under 1 just above the plasmon, is looked for only where the plasmon lies under 5 eV.", "Between 0.5 and 5 eV, a small sphere of it in water absorbs with its most prominent peak at 3.40 eV, where its cross-section for each volume is 206 μm² per μm³ and ε is −3.3 + 1.7i. The sphere's plasmon needs ε₁ near −3.5 and a small ε₂."]}, "run_times": {"this_property": ["r²SCAN single point with independent-particle optics (5 atoms, 500 k-points, 110 bands, k·p interpolation between the k-points): 49 s on 4 vCPUs (Intel Xeon)."]}}